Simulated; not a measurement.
{"formula": "CaYCuZn", "space_group": "P4mm", "property": "relaxed structure and formation energy", "method": {"name": "r²SCAN", "program": "dft", "known_error": "On alloys and other crystals with few anions or none in our tests, it missed measured formation enthalpies by 0.05 eV per atom and volumes by 1.5% on average. Its competing phases and elements may have used any of our builds. Put on one zero, their energies agreed within 0.13 meV per atom in nine of ten, but about one magnetic run in fifty ended in another state."}, "notes": ["A learned potential took the relaxation's first steps, and DFT finished it. No distortion of lower symmetry was looked for, except any that an order of spins or orbitals brings, so the crystal may be unstable against one.", "The hull is built from a list of measured and predicted phases of these elements, in the same method. Most of those were relaxed by a learned potential and then loosely by DFT, which in a few left the potential's cell as it was.", "In our tests the cohesive energies of 22 transition metals missed by 0.4 eV per atom on average, and a compound carries its elements' errors in proportion.", "The states at the Fermi level are averaged over about 0.1 eV.", "Our list of phases has no other structure of this formula, so none was compared."], "structure": {"cell": {"a": 3.55, "c": 7.143}, "sites": [["Ca", "1a", 0, 0, 0], ["Y", "1a", 0, 0, 0.4853], ["Cu", "1b", 0.5, 0.5, 0.2748], ["Zn", "1b", 0.5, 0.5, 0.7229]], "relaxed_in": "r²SCAN", "before_relaxation": {"source": "a calculated one from the Alexandria database", "space_group": "P4mm", "cell": {"a": 3.576, "c": 7.163}, "sites": [["Ca", "1a", 0, 0, 0], ["Y", "1a", 0, 0, 0.4853], ["Cu", "1b", 0.5, 0.5, 0.2711], ["Zn", "1b", 0.5, 0.5, 0.7255]]}}, "values": {"formation_energy_eV_per_atom": -0.216, "energy_above_hull_meV_per_atom": 46, "cohesive_energy_eV_per_atom": 3.11, "band_gap_eV": 0.0, "states_at_fermi_level_per_eV_per_atom": 0.58, "unenhanced_sommerfeld_coefficient_mJ_per_K2_per_mol_of_atoms": 1.37, "density_g_per_cm3": 4.76, "volume_Å3_per_atom": 22.51, "magnetic_order": "none", "dimensions_of_bonding": 3, "is_polar": true, "nearest_neighbours_Å": {"Y–Cu": 2.93, "Y–Zn": 3.03, "Ca–Cu": 3.19}, "neighbours": {"Ca": "4 Cu at 3.19 Å, 4 Zn at 3.20 Å, 2 Y at 3.47 and 3.68 Å and 4 Ca at 3.55 Å", "Y": "4 Cu at 2.93 Å, 4 Zn at 3.03 Å, 2 Ca at 3.47 and 3.68 Å and 4 Y at 3.55 Å", "Cu": "4 Y at 2.93 Å, 4 Ca at 3.19 Å and 1 Zn at 3.20 Å", "Zn": "4 Y at 3.03 Å, 4 Ca at 3.20 Å and 1 Cu at 3.20 Å"}, "shortest_distances_of_other_pairs_Å": {"Cu–Cu": 3.55, "Zn–Zn": 3.55}, "lowest_mixture_of_other_formulas": [{"formula": "Ca2Cu", "space_group": "Pnma", "share_of_atoms": 0.375, "formation_energy_eV_per_atom": -0.084, "structure_is_from": "the Materials Project"}, {"formula": "YZn2", "space_group": "Imma", "share_of_atoms": 0.375, "formation_energy_eV_per_atom": -0.453, "structure_is_by_analogy": true}, {"formula": "YCu", "space_group": "Pnma", "share_of_atoms": 0.25, "formation_energy_eV_per_atom": -0.242, "structure_is_from": "the Materials Project"}], "energy_above_that_mixture_meV_per_atom": 46}, "notes_on_the_results": {"notes": ["The formation energy is relative to fcc Ca, hcp Y (ferromagnetic in r²SCAN, unlike the real metal; the moments lower that metal by about 40 meV per Y atom), fcc Cu and hcp Zn.", "No lower state came from starting with parallel spins."]}, "run_times": {"relaxation_and_ground_state": ["r²SCAN single point, 4 runs (4 atoms): from 7 s (100 k-points, spin-polarised) to 11 s (384 k-points, spin-polarised, light settings) on 4 vCPUs (AMD EPYC), summing to 34 s.", "r²SCAN relaxation (4 atoms, 432 k-points, 5 steps): 14 s on 4 vCPUs (AMD EPYC).", "r²SCAN relaxation (4 atoms, 2,366 k-points, 6 steps): 14 s on 16 vCPUs (AMD EPYC).", "r²SCAN single point with band energies (4 atoms, 486 k-points, bands at 234 k-points): 17 s on 4 vCPUs (AMD EPYC).", "Together these used 8.1 vCPU-minutes."]}}